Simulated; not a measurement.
{"formula": "BaSrIn", "space_group": "C2/m", "property": "magnetic ground state among collinear orders", "method": {"name": "r²SCAN", "program": "dft", "known_error": "On metals with no moment on V to Ni or in an f shell in our tests, it told rightly whether a magnet has a net moment or is an antiferromagnet in 4 of 7, gave moments to 7 of 18 that have no magnetic order, and made weak magnets' moments several times too large. Its competing phases and elements may have used any of our builds. Put on one zero, their energies agreed within 0.13 meV per atom in nine of ten, but about one magnetic run in fifty ended in another state."}, "notes": ["The moments are spins alone, and a site's is that within a sphere whose radius is about 0.4 of its atom's shortest bond.", "The polarisation is averaged over about 0.1 eV, and is negative since it favours the spin of the negative moments."], "caution": "Some of these results are doubtful; see the notes after them.", "structure": {"cell": {"a": 17.758, "b": 4.869, "c": 6.792, "beta": 101.25}, "sites": [["Ba", "4i", 0.0835, 0, 0.2846], ["Sr", "4i", 0.3369, 0, 0.177], ["In", "4i", 0.2652, 0, 0.6398]], "relaxed_in": "r²SCAN", "starting_structure": "a calculated one from the Alexandria database"}, "values": {"magnetic_order": "ferrimagnetic", "kind_of_order_is_decided_in_this_method": true, "net_moment_μB_per_formula_unit": 0.0, "site_moments_μB": {"In": 0.05}, "spin_polarisation_at_fermi_level_percent": -81, "list_of_orders": [{"order": "weak moments", "energy_meV_per_magnetic_atom": 0}, {"order": "no moments", "energy_meV_per_magnetic_atom": 66}]}, "ground_state": {"method": "r²SCAN", "program": "dft", "energy_above_hull_meV_per_atom": 53}, "notes_on_the_results": {"notes": ["By their coarse meshes of k-points, the list's energies can be several meV off.", "Another structure of this formula, one from Alexandria in space group Pnma, lies 32 meV per atom below the crystal.", "The sites' moments are cancelled by an opposed spin that is spread over the other atoms and between them. DFT often gives a metal weak moments that the real one lacks, so this one's may not be real.", "This is the lowest state found from two collinear starts. The list's distances and energies, per In, are from rougher runs with fewer k-points, on the structure relaxed from parallel spins. With the two compared states relaxed and with the full k-points, the best other state whose large spins aren't parallel, which has no moments, lies 60 meV per In higher."]}}